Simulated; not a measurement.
{"formula": "SbSI", "space_group": "Pnma", "property": "Seebeck coefficient against doping and temperature", "of": {"carriers": "holes"}, "method": {"name": "Boltzmann equation at a constant relaxation time, on r²SCAN's bands with spin–orbit coupling and without rVV10", "program": "The DFT code and BoltzTraP2 26.3.1", "known_error": "In our only tests with gaps over 1 eV in r²SCAN, on three oxides and TiCoSb, whose gaps reach 2.2 eV, it fell short of all 14 measured coefficients, typically by a third. Our checks add no k-points between the lines that a note describes, so a value can occasionally be off by several times what they show, above all where many bands cross near an edge, as in a supercell."}, "notes": ["Each mass is that of one parabolic band with as many holes and the same conductivity or Seebeck coefficient.", "The values without an axis are for grains of all orientations side by side.", "While one sign of carrier conducts, the coefficient depends on how the relaxation time changes with energy, and not on its length. The second set of values has scattering in proportion to the density of states, which in doped crystals missed measurements by more, nearly always falling short, and sometimes had the wrong sign.", "Doping only moves the Fermi level in the static crystal's bands, which is crude at 10²¹ per cm³. Phonon drag and polarons are left out, and whether the crystal can be so doped or so heated isn't calculated.", "The remaining notes are on the crystal's structure and ground state.", "The gap in r²SCAN+rVV10 is typically 20 to 30% too narrow, by our tests.", "With spin–orbit coupling a gap in r²SCAN+rVV10 is usually too narrow, so it needn't be nearer the real one than the gap without."], "caution": "Some of these results are doubtful; see the notes after them.", "structure": {"cell": {"a": 8.632, "b": 4.086, "c": 10.234}, "sites": [["Sb", "4c", 0.1174, 0.25, 0.1239], ["S", "4c", 0.3459, 0.25, 0.4549], ["I", "4c", 0.0092, 0.25, 0.6731]], "relaxed_in": "r²SCAN+rVV10", "starting_structure": "a measured one from the Crystallography Open Database"}, "values": {"net_doping_per_cm3": [1e+18, 1e+19, 1e+20, 1e+21], "seebeck_coefficient_microvolt_per_K": {"300 K": [620, 423, 234, 88], "600 K": [724, 525, 329, 150], "900 K": [775, 578, 380, 191]}, "seebeck_coefficient_with_scattering_by_density_of_states_microvolt_per_K": {"300 K": [529, 333, 153, 35], "600 K": [648, 450, 257, 96], "900 K": [713, 517, 321, 143]}, "seebeck_coefficient_by_axis_microvolt_per_K": {"a": {"300 K": [637, 440, 256, 96], "600 K": [735, 537, 340, 152], "900 K": [778, 580, 382, 188]}, "b": {"300 K": [612, 414, 224, 82], "600 K": [716, 518, 322, 146], "900 K": [768, 571, 374, 185]}, "c": {"300 K": [628, 430, 239, 92], "600 K": [730, 532, 336, 156], "900 K": [783, 586, 388, 199]}}, "conductivity_over_relaxation_time_1e18_per_ohm_m_s": {"300 K": [0.027, 0.27, 2.6, 18], "600 K": [0.019, 0.19, 1.8, 15], "900 K": [0.015, 0.15, 1.5, 13]}, "conductivity_over_relaxation_time_by_axis_1e18_per_ohm_m_s": {"a": {"300 K": [0.011, 0.11, 1.1, 9.2], "600 K": [0.0087, 0.086, 0.85, 7.5], "900 K": [0.0071, 0.071, 0.7, 6.4]}, "b": {"300 K": [0.044, 0.44, 4.1, 26], "600 K": [0.028, 0.28, 2.7, 22], "900 K": [0.022, 0.22, 2.1, 19]}, "c": {"300 K": [0.027, 0.27, 2.6, 18], "600 K": [0.019, 0.19, 1.9, 16], "900 K": [0.016, 0.16, 1.5, 14]}}, "undoped_seebeck_coefficient_microvolt_per_K": {"900 K": -464}, "undoped_seebeck_coefficient_with_scattering_by_density_of_states_microvolt_per_K": {"900 K": -823}, "undoped_seebeck_coefficient_by_axis_microvolt_per_K": {"a": {"900 K": 150}, "b": {"900 K": -601}, "c": {"900 K": -326}}, "undoped_conductivity_over_relaxation_time_1e18_per_ohm_m_s": {"900 K": 0.00053}, "undoped_conductivity_over_relaxation_time_by_axis_1e18_per_ohm_m_s": {"a": {"900 K": 0.00012}, "b": {"900 K": 0.001}, "c": {"900 K": 0.00046}}, "undoped_carriers_of_each_sign_per_cm3": {"900 K": 9500000000000000.0}, "fermi_level_below_the_valence_band_top_eV": {"300 K": [-0.12, -0.06, 0.01, 0.1], "600 K": [-0.31, -0.19, -0.07, 0.08], "900 K": [-0.52, -0.34, -0.16, 0.03]}, "conductivity_mass_in_electron_masses": {"300 K": [1.0, 1.0, 1.1, 1.6], "600 K": [1.5, 1.5, 1.6, 1.9], "900 K": [1.9, 1.9, 1.9, 2.2]}, "seebeck_mass_in_electron_masses": {"300 K": [2.7, 2.7, 2.8, 3.1], "600 K": [3.0, 3.0, 3.0, 3.1], "900 K": [3.0, 3.0, 3.0, 3.0]}, "highest_power_factor_over_relaxation_time_1e10_W_per_m_K2_s": {"300 K": 17, "600 K": 34, "900 K": 47}, "doping_at_that_power_factor_per_cm3": {"300 K": 3e+20, "600 K": 8e+20, "900 K": 1e+21}, "seebeck_coefficient_at_that_power_factor_microvolt_per_K": {"300 K": 154, "600 K": 167, "900 K": 191}, "gap_of_these_bands_eV": 1.68}, "ground_state": {"method": "r²SCAN+rVV10", "program": "dft", "energy_above_hull_meV_per_atom": 0, "magnetic_order": "none"}, "notes_on_the_results": {"notes": ["The bands have a gap of 1.68 eV, against a gap of 1.90 eV without spin–orbit coupling.", "Within 0.3 eV of their top, the valence bands have maxima at a point near k = (0.5, 0.15, 0) (2 valleys), at a point near k = (0.5, 0.16, 0) (2 valleys, 0.08 eV lower), at the zone-boundary point k = (0, 0.5, 0.5) (one valley, shared by 2 bands, 0.14 eV lower) and at the zone-boundary point k = (0.5, 0, 0.5) (one valley, shared by 2 bands, 0.26 eV lower). Here k is in the reciprocal axes of the conventional cell. Valleys with a barrier of under 15 meV between them count as one. Where two bands cross, the interpolation can make the crossing look like a valley.", "The sums count the calculated bands' states within 1.2 eV of the band edges, with BoltzTraP2's limit on the Fermi function's argument (fd._FD_XMAX) set to 60. For the second set, our script finds the mean squared velocity at each energy in bins of 0.005 meV, on up to eight randomly shifted k-meshes.", "BoltzTraP2 interpolated the bands from 956 k-points that symmetry leaves distinct, and misses further points near the edges by about 1 meV. The crystal's lattice planes lie up to 10.2 Å apart, so each k-point near a band edge was put on a line of 12 across the zone, at right angles to those planes. As a check, the sums were repeated with lines of half as many, and with a Fourier series that is smoother from one line to the next, each time with other random shifts. That changes the given tables of Seebeck coefficients and conductivities by 3% or less, with a coefficient's size taken as at least 86 μV/K and at most 500.", "The undoped values hang on the gap, and the coefficient above all on the assumption that electrons and holes have the same relaxation time. At 900 K they hold only for a perfect crystal, since a real one's defects can outnumber so few carriers. At 300 and 600 K so few carriers cross the gap that they aren't given.", "The highest power factor is sought among the dopings of 10¹⁷ to 10²¹ per cm³ that give the coefficient the carriers' own sign, and leave the Fermi level within 0.5 eV of the gap. At 900 K it is still rising at one of those limits.", "The remaining notes are on the crystal's structure and ground state.", "Only estimates put some other structures of this formula higher, so one may still be lower. They rest on stored DFT results in the DFT code's r²SCAN, shifted by a fit to the scale of the DFT code's r²SCAN+rVV10. Only the shift depends on structures that a learned potential relaxed."]}, "run_times": {"this_property": ["r²SCAN single point, 2 runs (12 atoms): 6 s (36 k-points) and 30 s (120 k-points) on 4 vCPUs.", "r²SCAN single point with band energies, 4 runs (12 atoms, 36 k-points): from 16 s (bands at 68 k-points) to 32 s (bands at 30 k-points) on 4 vCPUs, summing to 1.7 min.", "r²SCAN single point with band energies (12 atoms, 36 k-points, bands at 65 k-points): 3 s on one H100 GPU.", "r²SCAN single point with band energies (12 atoms, 36 k-points, bands at 10 k-points): 4 s on 16 vCPUs (AMD EPYC).", "r²SCAN+SOC single point with band energies, 4 runs (12 atoms, 36 k-points): from 19 s (bands at 29 k-points) to 70 s (bands at 166 k-points) on 16 vCPUs (AMD EPYC), summing to 2.6 min.", "r²SCAN+SOC single point with band energies, 3 runs (12 atoms, 36 k-points): from 2.1 min (bands at 210 k-points) to 4.6 min (bands at 209 k-points) on 16 vCPUs (Intel Xeon), summing to 8.8 min.", "BoltzTraP2, band interpolation and Boltzmann transport, 3 runs (12 atoms, 15 bands): from 21 s to 40 s (both of those: 956 irreducible k-points) on 4 vCPUs (Intel Xeon), summing to 99 s.", "BoltzTraP2, band interpolation and search for valleys (12 atoms, 15 bands, 333 irreducible k-points): 11 s on 4 vCPUs (AMD EPYC).", "Together these used 3.4 vCPU-hours and 3 s of an H100."]}}